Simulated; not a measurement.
{"formula": "Ti2VO6", "space_group": "Pnnm", "property": "lattice thermal conductivity", "of": {"temperature_K": 300}, "method": {"name": "the phonons' Boltzmann equation with three-phonon, four-phonon and isotope scattering but none by spins, and wave-like tunnelling between branches, on forces from r²SCAN+U", "program": "The DFT code, phono3py 4.13 and FourPhonon 1.3, with our own scripts for the force constants", "known_error": "In our test of r²SCAN near 300 K on 7 crystals with such strongly damped phonons, it was typically a factor of 1.4 from the measured value, and mostly too low. None of those was a metal or a magnet, or held hydrogen."}, "notes": ["The crystal is taken as perfectly ordered, and any mixing of its elements on one kind of site, as in a solid solution, would usually lower the conductivity, and greatly if their masses differ widely.", "The conductivity is a mean over directions, for the perfect lattice as it is at 0 K, whether or not that survives to this temperature.", "The force constants were fitted to the forces in 78 randomly displaced supercells, with Born charges found by perturbation theory with PBEsol+U, on the crystal as relaxed in that, with a U of 2.4 eV on V.", "The forces are those of the antiferromagnetic state that was calculated, at 0 K. Heat that the spins carry is left out, and so is their scattering of phonons. That scattering would lower the lattice's part, above all where the spins are disordered. In our test at 300 K, MnF₂, MnO and MnTe, and NiO and Fe₂O₃ with a U, came out at 0.7 to 1.4 times their measured conductivities, but Cr₂O₃ at 3.4 times.", "The strongest bonds set the cubic forces' share, which says little of a loosely held atom.", "The carriers' medians are weighted by the heat that each mode carries, and that of the free path needn't be the product of the other two. These medians follow whichever modes still carry the heat, so more scattering can raise them.", "Branches are counted from the lowest at each wavevector.", "The phonons' mesh has 405 wavevectors, and a listed mode's share of the heat is that of all its equivalent wavevectors together. The modes nearest Γ also stand for the longer waves that the mesh misses, so their shares, and those of the lowest frequencies, depend on the mesh.", "Tunnelling between branches is in the conductivity, and is left out of the shares of the heat and of the medians.", "An element's sites are numbered in the order in which the structure lists them.", "The heat capacity and the diffusivity too are the vibrations' alone.", "Wavevectors q are in the reciprocal axes of the conventional cell.", "The remaining notes are on the crystal's structure and ground state.", "r²SCAN+U can choose the wrong magnetic order, or give one to a crystal that really has none.", "A U can give moments to a compound with one d electron that really has none, as it does the metal SrVO₃, and VO₂, whose ions really pair."], "caution": "Some of these results are doubtful; see the notes after them.", "values": {"conductivity_W_per_m_K": 5.2, "conductivity_by_axis_W_per_m_K": {"a": 4.5, "b": 6.2, "c": 4.9}, "isotopically_pure_conductivity_W_per_m_K": 5.2, "conductivity_in_100_nm_grains_W_per_m_K": 3.8, "conductivity_by_axis_within_one_100_nm_grain_W_per_m_K": {"a": 3.0, "b": 4.9, "c": 3.6}, "frequency_below_which_heat_is_carried_in_100_nm_grains_cm-1": {"50%": 96, "90%": 284}, "percent_of_heat_by_the_lowest_three_branches_in_100_nm_grains": 59, "lattice_thermal_diffusivity_mm2_per_s": 1.8, "isochoric_heat_capacity_MJ_per_m3_K": 2.81, "heat_carriers": {"median_free_path_nm": 29, "median_speed_km_per_s": 3.9, "median_lifetime_ps": 6.5, "percent_of_heat_capacity_that_carries_half_the_heat": 0.48}, "frequency_below_which_heat_is_carried_cm-1": {"50%": 72, "90%": 246}, "percent_of_heat_by_frequency_cm-1": {"0 to 50": 22, "50 to 100": 43, "100 to 150": 11, "150 to 200": 8, "200 to 250": 6, "250 to 300": 4, "300 to 350": 2, "over 350": 4}, "percent_of_heat_by_branch": {"1": 30, "2": 18, "3": 22, "4": 2, "5": 2, "6": 3, "7 to 54": 23}, "modes_that_carry_the_most_heat": [{"branch": 3, "at": "q = (1/9, 0, 0)", "equivalent_wavevectors": 2, "frequency_cm-1": 53, "speed_km_per_s": 6.4, "lifetime_ps": 32, "percent_of_heat": 6.0}, {"branch": 1, "at": "q = (1/9, 1/9, 0)", "equivalent_wavevectors": 4, "frequency_cm-1": 47, "speed_km_per_s": 4.1, "lifetime_ps": 34, "percent_of_heat": 4.3}, {"branch": 3, "at": "q = (0, 0, 1/5)", "equivalent_wavevectors": 2, "frequency_cm-1": 66, "speed_km_per_s": 8.2, "lifetime_ps": 14, "percent_of_heat": 4.2}, {"branch": 3, "at": "q = (0, 1/9, 0)", "equivalent_wavevectors": 2, "frequency_cm-1": 71, "speed_km_per_s": 9.4, "lifetime_ps": 11, "percent_of_heat": 4.1}, {"branch": 1, "at": "q = (1/9, 0, 1/5)", "equivalent_wavevectors": 4, "frequency_cm-1": 38, "speed_km_per_s": 3.4, "lifetime_ps": 41, "percent_of_heat": 3.7}, {"branch": 1, "at": "q = (1/9, 1/9, 1/5)", "equivalent_wavevectors": 8, "frequency_cm-1": 52, "speed_km_per_s": 3.9, "lifetime_ps": 16, "percent_of_heat": 3.1}, {"branch": 2, "at": "q = (0, 1/9, 0)", "equivalent_wavevectors": 2, "frequency_cm-1": 38, "speed_km_per_s": 5.0, "lifetime_ps": 22, "percent_of_heat": 2.3}, {"branch": 2, "at": "q = (0, 0, 1/5)", "equivalent_wavevectors": 2, "frequency_cm-1": 40, "speed_km_per_s": 4.9, "lifetime_ps": 19, "percent_of_heat": 2.0}], "heat_capacity_weighted_anharmonic_linewidth_percent_of_frequency": 4.4, "cubic_forces_at_classical_thermal_displacements_percent_of_harmonic": 14, "four_phonon_percent_of_heat_carrying_phonons_scattering": 8, "tunnelling_percent_of_conductivity": 16}, "structure": {"cell": {"a": 4.665, "b": 4.969, "c": 8.412}, "sites": [["Ti", "4e", 0, 0, 0.1932], ["V", "2c", 0, 0.5, 0], ["O", "4g", 0.1867, 0.18, 0], ["O", "8h", 0.2337, 0.6668, 0.1712]], "relaxed_in": "r²SCAN+U (U = 1.4 eV on Ti and 1 eV on V)", "starting_structure": "a calculated one from the Alexandria database"}, "ground_state": {"method": "r²SCAN+U", "program": "dft", "energy_above_hull_meV_per_atom": 50, "magnetic_order": "antiferromagnetic"}, "notes_on_the_results": {"notes": ["The conductivity would be 8% higher without four-phonon scattering, and unchanged in the relaxation-time approximation.", "Our own correction for the longest sound waves, which phono3py's mesh samples poorly, gives 16% of the conductivity.", "The grains' walls are taken to scatter every phonon. The conductivity in grains includes 0.82 W/(m K) of tunnelling, which was calculated again with the walls' scattering added to the modes' widths. The values by axis within one grain include tunnelling.", "Tunnelling isn't calculated again for the mean values without four-phonon scattering and with one isotope of each element, but is held at 0.82 W/(m K).", "By the fitted force constants, the lowest optical mode at Γ is 85 cm⁻¹, with 57% of its kinetic energy on V, 23% on O (15% on O1) and 20% on Ti; and the lowest mode of the waves that double the cell, at q = (0, 0, 1/2), is 73 cm⁻¹, moving the atoms mostly along a, with 46% of its kinetic energy on Ti, 31% on O (23% on O2) and 23% on V. A mode can be low because its atoms are heavy, so these shares needn't show which atom is held most loosely. But a separate calculation by frozen waves gave 64 cm⁻¹ for the lowest optical mode at Γ. So at least one of the two calculations is off there, and the conductivity may be too.", "At 300 K its phonons are strongly damped. Heat then also shifts their frequencies, which is left out, and can change the value by a third or more.", "A separate calculation of its harmonic spectrum, by frozen waves, found no imaginary mode at its own wavevectors.", "The remaining notes are on the crystal's structure and ground state.", "Another structure of this formula, one from Alexandria in space group P4_2/mnm, lies 29 meV per atom below the crystal."]}, "run_times": {"this_property": ["Drawing of randomly displaced supercells: 2 s on 4 vCPUs (Intel Xeon).", "r²SCAN+U single point, 82 runs (spin-polarised): from 31 s (54 atoms, 12 k-points) to 4.0 min (90 atoms, 3×3×3 k-mesh) on 16 vCPUs (AMD EPYC), summing to 1.7 h.", "PBEsol+U single point, 4 runs (18 atoms, spin-polarised): from 9 s (36 k-points, light settings) to 19 s (48 k-points) on 4 vCPUs (AMD EPYC), summing to 55 s.", "PBEsol+U single point (18 atoms, 192 k-points, spin-polarised): 14 s on 16 vCPUs (AMD EPYC).", "PBEsol+U search for the lowest filling of the orbitals, 2 runs (18 atoms, 18 k-points, spin-polarised, light settings): 8 to 44 s each on 4 vCPUs (AMD EPYC).", "PBEsol+U relaxation (18 atoms, 48 k-points, spin-polarised, 7 steps): 16 s on 16 vCPUs (AMD EPYC).", "PBEsol+U single point with band energies, 3 runs (18 atoms, 192 k-points, spin-polarised): from 12 s (bands at 10 k-points) to 24 s (bands at 36 k-points) on 16 vCPUs (AMD EPYC), summing to 59 s.", "PBEsol+U DFPT permittivity and Born charges with their ground state (18 atoms, 120 k-points, 480-point k-mesh for the field's response in a reduced basis, spin-polarised): 6.8 min on 16 vCPUs (AMD EPYC).", "phono3py and FourPhonon, phonon Boltzmann transport with three-phonon scattering and randomly sampled four-phonon processes, after a fit of force constants to given forces (18 atoms, 405 three-phonon q-points): 3.5 min on 16 vCPUs (AMD EPYC).", "Together these used 31 vCPU-hours."]}}